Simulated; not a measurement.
{"formula": "Ta4Ir5In", "space_group": "Pmmm", "property": "Mössbauer parameters", "of": {"nucleus": "193Ir"}, "method": {"name": "r²SCAN", "program": "dft", "known_error": "These runs use's own PAW data, which differ from the ground state's."}, "notes": ["Spin–orbit coupling is left out, which can move the gradients at and beside Ta, Ir and In. In our tests it moved some heavy elements' by next to nothing, and Bi's in Bi₂Se₃ by over half.", "Where the asymmetry is near 1, the signs and Vzz's axis say little."], "values": {"sites": {"Ir1": {"isomer_shift_mm_per_s": 1.03, "quadrupole_splitting_mm_per_s": -0.97, "Vzz_1e21_V_per_m2": -6.29, "asymmetry": 0.05, "Vzz_axis": "along b"}, "Ir2": {"isomer_shift_mm_per_s": 0.85, "quadrupole_splitting_mm_per_s": -0.17, "Vzz_1e21_V_per_m2": -1.1, "asymmetry": 0.43, "Vzz_axis": "along b"}, "Ir3": {"isomer_shift_mm_per_s": 0.14, "quadrupole_splitting_mm_per_s": 2.79, "Vzz_1e21_V_per_m2": 15.7, "asymmetry": 0.99}}, "mean_isomer_shift_mm_per_s": 0.6}, "structure": {"cell": {"a": 2.89, "b": 3.795, "c": 14.642}, "sites": [["Ta", "2q", 0, 0, 0.0966], ["Ta", "2q", 0, 0, 0.2959], ["Ir", "1f", 0.5, 0.5, 0], ["Ir", "2t", 0.5, 0.5, 0.1963], ["Ir", "2t", 0.5, 0.5, 0.3929], ["In", "1c", 0, 0, 0.5]], "relaxed_in": "r²SCAN", "starting_structure": "a calculated one from the Alexandria database"}, "ground_state": {"method": "r²SCAN", "program": "dft", "energy_above_hull_meV_per_atom": 61, "magnetic_order": "none"}, "notes_on_the_results": {"notes": ["The parameters are for atoms at rest. Velocities are for the γ ray of 73 keV. The splitting has the sign of eQVzz, for the ground level's tabulated quadrupole moment Q of +751 mb (Stone, IAEA, INDC(NDS)-0833, 2021). A site's number counts its element's sites in the structure's order.", "At Ir3 the asymmetry is so near 1 that the quadrupole splitting and Vzz have no sign.", "By Löwdin's projections in the DFT code, Ir1's d orbitals hold 7.90 electrons, and dxy + dx²−y² − (dxz + dyz)/2 − dz² is 0.00, with z along the axis of Vzz; Ir2's d orbitals hold 7.92 electrons, and dxy + dx²−y² − (dxz + dyz)/2 − dz² is −0.02, with z along the axis of Vzz; Ir3's d orbitals hold 8.05 electrons, and dxy + dx²−y² − (dxz + dyz)/2 − dz² is −0.02, with z along the axis of Vzz. These counts move charge from anions to cations, so they compare only between sites with like neighbours, and to about 0.03 electron. A positive imbalance makes Vzz more positive, but uneven p orbitals, which aren't counted, often outweigh it.", "The isomer shift is against Ir metal, from the density at the nucleus by a straight line that is fitted to the measured shifts of 7 sites. So few sites make the known error itself unsure, and five of them are complex ions, which we calculated in salts of our own choice."]}, "run_times": {"this_property": ["r²SCAN single point with electric field gradients (10 atoms, 2,400 k-points): 2.6 min on 4 vCPUs (Intel Xeon).", "r²SCAN single point with electric field gradients on a coarser k-mesh as a check (10 atoms, 1,152 k-points): 3.1 min on 4 vCPUs (Intel Xeon).", "r²SCAN single point (10 atoms, 588 k-points): 1.7 min on 4 vCPUs (Intel Xeon).", "Together these used 29 vCPU-minutes."]}}